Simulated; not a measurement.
{"formula": "LuHCl", "space_group": "R-3m", "property": "vacancy", "of": {"defect": "Cl vacancy", "charge": 0}, "method": {"name": "r²SCAN+rVV10 supercell, relaxed in a fixed cell", "program": "dft", "known_error": "In 25 pure metals the vacancy's energy was 0.3 eV from the measured one on average and up to 1.1 eV off; no alloy or metallic compound was checked, and of magnetic compounds only two oxides, whose O vacancies were 0.3 and 0.9 eV too high."}, "notes": ["It is in a supercell of 48 atoms that repeats every 9.6 Å.", "Its cell was run without spin, so no moment was looked for.", "In the compound the chemical potential of Cl is at most its element's, and wherever it is lower, the vacancy costs less by as much."], "values": {"formation_energy_with_its_atom_put_in_its_element_eV": 4.41, "the_same_with_no_atom_moved_eV": 4.6, "element_as": "Cl₂ molecules", "change_of_net_moment_muB": null}, "structure": {"cell": {"a": 3.61, "c": 26.827}, "sites": [["Lu", "6c", 0, 0, 0.1182], ["H", "6c", 0, 0, 0.1969], ["Cl", "6c", 0, 0, 0.3891]], "relaxed_in": "r²SCAN+rVV10", "starting_structure": "a calculated one from the Materials Project"}, "ground_state": {"method": "r²SCAN+rVV10", "program": "dft", "energy_above_hull_meV_per_atom": 0, "magnetic_order": "none"}, "notes_on_the_results": {"notes": ["Relaxing moves the nearest atoms: 3 Lu by 0.10 Å inwards; 3 H by 0.06 Å outwards.", "A learned potential (PET-OMat) gave DFT its first guess, and found no other low minimum by pushing the atoms around this vacancy."]}, "run_times": {"this_property": ["The learned potential PET-OMat, relaxations of a supercell with a vacancy (47 atoms, 1 defect position): 27 s on 16 vCPUs (AMD EPYC).", "r²SCAN+rVV10 relaxation in a fixed cell, 2 runs (3×3×3 k-mesh): 35 s (48 atoms, 4 steps) and 82 s (47 atoms, 6 steps) on 16 vCPUs (Intel Xeon).", "r²SCAN+rVV10 single point, 3 runs: from 29 s (6 atoms, 1,440 k-points) to 8.6 min (47 atoms, 180 k-points) on 16 vCPUs (Intel Xeon), summing to 10 min.", "r²SCAN+rVV10 single point (6 atoms, 216 k-points): 12 s on 4 vCPUs (Intel Xeon).", "Together these used 3.3 vCPU-hours.", "Its runs, timed or not, include those on the perfect crystal, but not any shared ones behind its element's energy."]}}